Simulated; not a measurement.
{"formula": "CaIrSiO6", "space_group": "P-31c", "property": "magnetic ordering temperature, exchange couplings and magnons", "method": {"name": "r²SCAN fit to collinear orders' energies, with a classical Monte Carlo", "program": "The DFT code and UppASD 6.0.2", "known_error": "On insulators in our tests, it came within a quarter of the measured ordering temperature for 8 of 17, and was mostly too high."}, "notes": ["These values belong to the calculated collinear order, which may well not be the real one, and another order would have others.", "The couplings are from the energies of collinear orders, with the relaxed crystal held. 10 runs were made, in cells of up to 36 atoms. The k-meshes have 48 to 108 points.", "The model leaves out anisotropy, which can hold a collinear order against a small gain.", "The Curie–Weiss temperature is much rougher than an ordering temperature, and can have the wrong sign where couplings compete.", "A coupling's neighbours are the number of such pairs that an atom of its first site has, on average.", "With the same couplings, quantum spins S would have mean-field and Curie–Weiss temperatures (S + 1)/S times as large as these classical ones.", "The values leave out spin–orbit coupling.", "The remaining notes are on the crystal's structure and ground state.", "The magnetic orders were compared without spin–orbit coupling, which is strong on Ir, and can change which is lowest.", "r²SCAN can choose the wrong magnetic order, or give one to a crystal that really has none."], "caution": "Some of these results are doubtful; see the notes after them.", "values": {"neel_temperature_K": null, "mean_field_temperature_K": null, "curie_weiss_temperature_K": -431, "model_keeps_the_order": false, "magnon_bandwidth_meV": null, "mean_spins_with_what_they_induce_μB": {"Ir": 3.0}, "chief_couplings": [{"pair": "Ir–Ir", "distance_Å": 4.92, "neighbours": 6, "spins": "67% opposed", "J_meV": -18.0}, {"pair": "Ir–Ir", "distance_Å": 5.77, "neighbours": 6, "spins": "33% opposed", "J_meV": -0.39}, {"pair": "Ir–Ir", "distance_Å": 7.58, "neighbours": 6, "spins": "opposed", "J_meV": -0.19}]}, "structure": {"cell": {"a": 4.924, "c": 10.038}, "sites": [["Ca", "2b", 0, 0, 0], ["Ir", "2c", "1/3", "2/3", 0.25], ["Si", "2d", "2/3", "1/3", 0.25], ["O", "12i", 0.0218, 0.3805, 0.65]], "relaxed_in": "r²SCAN", "starting_structure": "a calculated one from the Alexandria database"}, "ground_state": {"method": "r²SCAN", "program": "dft", "energy_above_hull_meV_per_atom": 73, "magnetic_order": "antiferromagnetic", "kind_of_order_is_decided_in_this_method": false}, "notes_on_the_results": {"notes": ["They are fitted to E = −Σ J e·e over pairs of unit vectors, so a positive J favours parallel spins. There are 3 couplings, out to 7.6 Å, which take in those of longer bonds. The fit misses the energies by 0.09 meV per spin, where those energies span 74 meV per spin.", "All of one atom's couplings add up to: Ir +36.4 meV. In such a sum each counts as positive where it favours this order. In the model, parallel spins lie 74 meV per spin above this order, with the structure held.", "Cooled in UppASD, the model ends in a spiral or canted state, 8.8 meV per spin below this order. That gain is 32.6% of the cooled state's energy. In that state the Ir–Ir pairs at 4.92 Å that are parallel in this order have a mean cosine of −0.50, and the Ir–Ir pairs at 4.92 Å that are opposed in this order have a mean cosine of −0.50.", "In a classical Monte Carlo (UppASD) the cooled state orders at 65 K, against 209 K in mean field. Since that state isn't the collinear order that was calculated, neither of its temperatures is given as a value. In one direction its order has next to no stiffness, since its layers or chains are hardly coupled or since couplings cancel, and a lone layer or chain of such spins never quite orders. So the Monte Carlo's figure is only an estimate: the temperature at which the order spreads across the finite sample that was simulated, or across one of its layers. Whether and where the real crystal orders would depend on its anisotropy and on quantum fluctuations, which are left out.", "The remaining notes are on the crystal's structure and ground state.", "The magnetic order is undecided, since the states that were compared may fill their orbitals differently.", "Without a U, the gap in r²SCAN of a compound with moments on an open d shell can be several times too narrow."]}, "run_times": {"this_property": ["r²SCAN single point, 8 runs (36 atoms, spin-polarised): from 11 s (48 k-points) to 28 s (54 k-points) on 16 vCPUs (AMD EPYC), summing to 2.2 min.", "r²SCAN single point, 2 runs (18 atoms, 108 k-points, spin-polarised): 13 to 18 s each on 4 vCPUs (AMD EPYC).", "UppASD, classical Heisenberg Monte Carlo temperature scan with the model's ground state (4 spins and 36 couplings per cell, supercells of some thousands of spins): 1.7 min on 16 vCPUs (AMD EPYC).", "Together these used 64 vCPU-minutes."]}}